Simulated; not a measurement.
{"formula": "C15H10ClNO2", "space_group": "P-1", "property": "relaxed structure and formation energy", "method": {"name": "r²SCAN+rVV10", "program": "dft", "known_error": "On molecular and organic crystals with hydrogen in our tests, none with a Hubbard U, it put 14 formation energies 0.1 eV per atom below their measured enthalpies, and made volumes 5% too small, on average. Its competing phases and elements may have used any of our builds. Put on one zero, their energies agreed within 0.13 meV per atom in nine of ten, but about one magnetic run in fifty ended in another state."}, "notes": ["The hull is built from a list of measured and predicted phases of these elements, in the same method. Most of those were relaxed by a learned potential and then loosely by DFT, which in a few left the potential's cell as it was.", "The formation energy leaves out zero-point energy, which matters with so much hydrogen.", "The cohesive energy is relative to free atoms, and not to free molecules.", "An organic compound can lie far above the hull and still keep, since its bonds change only over high barriers.", "The groups are judged by their atoms' distances, and leave out bonds to metals.", "A label such as C1 counts that element's sites, in the structure's order.", "The formation energy is relative to graphite, H₂ molecules, O₂ molecules, N₂ molecules and Cl₂ molecules.", "Our list of phases has no other structure of this formula, so none was compared."], "caution": "Some of these results are doubtful; see the notes after them.", "values": {"formation_energy_eV_per_atom": -0.119, "energy_above_hull_meV_per_atom": 270, "cohesive_energy_eV_per_atom": 5.32, "band_gap_eV": 1.79, "gap_is_direct": true, "least_direct_gap_eV": 1.79, "density_g_per_cm3": 1.52, "volume_Å3_per_atom": 10.21, "magnetic_order": "none", "covalent_groups_of_non_metals_per_formula_unit": {"C15H10ClNO2": 1}, "dimensions_of_bonding": 0, "is_polar": false, "nearest_neighbours_Å": {"C–H": 1.08, "C–O": 1.21, "C–N": 1.37, "C–C": 1.38, "C–Cl": 1.74}, "neighbours": {"C1, C2, C4, C5, C7, C8, C9 and C10": "1 H at 1.08 to 1.09 Å and 2 C at 1.38 to 1.40 Å (C–C–C 116 to 120°)", "C3 and C12": "3 C at 1.39 to 1.51 Å", "C6": "2 C at 1.39 and 1.40 Å (124° apart) and 1 Cl at 1.74 Å", "C11": "2 C at 1.38 and 1.41 Å and 1 N at 1.40 Å", "C13": "2 H at 1.09 Å (109° apart), 1 N at 1.46 Å and 1 C at 1.51 Å (N–C–C 112°)", "C14": "1 O at 1.21 Å and 2 C at 1.45 and 1.56 Å", "C15": "1 O at 1.21 Å, 1 N at 1.37 Å (O–C–N 127°) and 1 C at 1.56 Å", "H1, H2, H3, H4, H5, H6, H7, H8, H9 and H10": "1 C at 1.08 to 1.09 Å", "O1 and O2": "1 C at 1.21 Å", "N": "3 C (1 at 1.37, 1 at 1.40 and 1 at 1.46 Å)", "Cl": "1 C at 1.74 Å"}, "lowest_mixture_of_other_formulas": [{"formula": "C", "share_of_atoms": 0.5}, {"formula": "H2O", "space_group": "R-3", "share_of_atoms": 0.207, "formation_energy_eV_per_atom": -1.067, "structure_is_from": "the Materials Project"}, {"formula": "NH4Cl", "space_group": "P-43m", "share_of_atoms": 0.207, "formation_energy_eV_per_atom": -0.706, "structure_is_from": "the Materials Project"}, {"formula": "CH4", "space_group": "I-43m", "share_of_atoms": 0.086, "formation_energy_eV_per_atom": -0.258, "structure_is_from": "the Materials Project"}], "energy_above_that_mixture_meV_per_atom": 270}, "structure": {"cell": {"a": 7.033, "b": 7.362, "c": 11.754, "alpha": 80.87, "beta": 85.05, "gamma": 80.78}, "sites": [["C", "2i", 0.0191, 0.1396, 0.112], ["C", "2i", 0.0559, 0.4361, 0.1618], ["C", "2i", 0.1336, 0.2531, 0.1503], ["C", "2i", 0.1332, 0.4948, 0.8654], ["C", "2i", 0.1699, 0.7916, 0.915], ["C", "2i", 0.2197, 0.0671, 0.5541], ["C", "2i", 0.227, 0.8814, 0.604], ["C", "2i", 0.2463, 0.6083, 0.9039], ["C", "2i", 0.2608, 0.1254, 0.4368], ["C", "2i", 0.2799, 0.7442, 0.534], ["C", "2i", 0.3136, 0.9856, 0.3696], ["C", "2i", 0.3243, 0.7968, 0.4173], ["C", "2i", 0.342, 0.1811, 0.1732], ["C", "2i", 0.384, 0.6885, 0.3244], ["C", "2i", 0.4095, 0.8345, 0.2147], ["H", "2i", 0.0779, -0.0033, 0.1029], ["H", "2i", 0.1462, 0.5251, 0.1896], ["H", "2i", 0.1925, 0.3513, 0.8592], ["H", "2i", 0.1923, 0.8462, 0.6954], ["H", "2i", 0.2572, 0.8805, 0.9455], ["H", "2i", 0.2548, 0.2715, 0.4026], ["H", "2i", 0.2873, 0.5987, 0.5699], ["H", "2i", 0.3928, 0.5521, 0.9255], ["H", "2i", 0.4068, 0.2821, 0.2098], ["H", "2i", 0.4236, 0.1542, 0.0927], ["O", "2i", 0.4076, 0.5219, 0.3231], ["O", "2i", 0.4556, 0.8025, 0.1172], ["N", "2i", 0.3645, 0.0051, 0.2508], ["Cl", "2i", 0.1572, 0.237, 0.6432]], "relaxed_in": "r²SCAN+rVV10", "before_relaxation": {"source": "a measured one from the Crystallography Open Database", "space_group": "P-1", "cell": {"a": 7.187, "b": 7.58, "c": 12.012, "alpha": 80.24, "beta": 84.9, "gamma": 79.74}, "sites": [["C", "2i", 0.0178, 0.1495, 0.1103], ["C", "2i", 0.0548, 0.4268, 0.1666], ["C", "2i", 0.1314, 0.2513, 0.1518], ["C", "2i", 0.1308, 0.5006, 0.8591], ["C", "2i", 0.167, 0.7779, 0.9156], ["C", "2i", 0.2197, 0.073, 0.5496], ["C", "2i", 0.2296, 0.8939, 0.6003], ["C", "2i", 0.2404, 0.603, 0.9002], ["C", "2i", 0.2568, 0.1255, 0.4348], ["C", "2i", 0.2797, 0.7591, 0.5343], ["C", "2i", 0.3061, 0.988, 0.3709], ["C", "2i", 0.318, 0.8053, 0.4202], ["C", "2i", 0.3348, 0.1736, 0.1755], ["C", "2i", 0.3748, 0.6993, 0.3277], ["C", "2i", 0.3958, 0.8341, 0.2226], ["H", "2i", 0.0667, 0.031, 0.0999], ["H", "2i", 0.1283, 0.4973, 0.1942], ["H", "2i", 0.1809, 0.3823, 0.8485], ["H", "2i", 0.203, 0.865, 0.6778], ["H", "2i", 0.2413, 0.8474, 0.9433], ["H", "2i", 0.2489, 0.247, 0.4027], ["H", "2i", 0.2875, 0.6378, 0.5668], ["H", "2i", 0.3644, 0.5539, 0.9177], ["H", "2i", 0.3896, 0.2609, 0.2071], ["H", "2i", 0.4057, 0.1538, 0.1049], ["O", "2i", 0.3966, 0.535, 0.3312], ["O", "2i", 0.4404, 0.8028, 0.1262], ["N", "2i", 0.3532, 0.0031, 0.2537], ["Cl", "2i", 0.1589, 0.242, 0.6341]]}}, "measured": ["Measured at an unlisted temperature: a = 7.187 Å, b = 7.580 Å, c = 12.012 Å, α = 80.24°, β = 84.90° and γ = 79.74° (Liu et al., Acta Crystallographica E, 2011; COD 2232732). The relaxed volume is 6.5% smaller. In the measured cell, the relaxed fractional coordinates put every atom but H within 0.16 Å of its measured place, and every H within 0.30 Å. A measured place of H is often rough, above all where it was found with X-rays, which hardly see H and put it too near the atom that it is bonded to. One C atom's nearest C in the measured crystal lies at 1.50 Å, and in the relaxed one those two lie 1.56 Å apart. Either the calculation or the measurement may be at fault, since published coordinates are often much less sure than the cell."], "notes_on_the_results": {"notes": ["DFT reaches this structure both by itself and after a learned potential has taken the relaxation's first steps. No distortion of lower symmetry was looked for, except any that an order of spins or orbitals brings, so the crystal may be unstable against one.", "Its volume ends 7% smaller than in the measured structure from which it began. The calculation leaves out thermal and zero-point expansion.", "The strongest bonds, judged by their lengths, form separate C₁₅H₁₀O₂NCl groups, and the shortest contact between those is H–H at 2.23 Å. Between atoms other than H it is C–O at 3.11 Å.", "No moments survive from a start with parallel spins.", "The band gap is direct, at the zone-boundary point k = (0, 0.5, 0.5). The conduction bands are as low at the zone-boundary point k = (0, 0.5, 0), to within 0.01 eV. Here k is in the reciprocal axes of the conventional cell.", "In our tests on crystals of molecules, so narrow a gap in r²SCAN+rVV10 was typically 25 to 40% narrower than HSE06's, which may itself be too narrow."]}, "run_times": {"relaxation_and_ground_state": ["The learned potential PET-MAD, first guess at the structure, which DFT may not use (58 atoms): 42 s on 4 vCPUs (AMD EPYC).", "r²SCAN+rVV10 single point, 2 runs (58 atoms, 18 k-points, spin-polarised): 13 to 18 s each on 16 vCPUs.", "r²SCAN+rVV10 relaxation, 4 runs (58 atoms): from 12 s (18 k-points, 2 steps) to 33 s (18 k-points, 14 steps) on 16 vCPUs, summing to 90 s.", "r²SCAN+rVV10 single point with band energies, 3 runs (58 atoms, 18 k-points): from 18 s (bands at 47 k-points) to 27 s (bands at 89 k-points) on 16 vCPUs (AMD EPYC), summing to 68 s.", "Together these used 53 vCPU-minutes."]}}